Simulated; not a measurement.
{"formula": "Fe2Ge", "space_group": "I4/mmm", "property": "magnetic ground state among collinear orders", "method": {"name": "r²SCAN", "program": "dft", "known_error": "On metals of V to Ni other than oxides and halides in our tests, it told rightly whether a magnet has a net moment or is an antiferromagnet in 82 of 96, made strong magnets' net moments 14% too large on average, and gave moments to 13 of 22 that have no magnetic order. Its competing phases and elements may have used any of our builds. Put on one zero, their energies agreed within 0.13 meV per atom in nine of ten, but about one magnetic run in fifty ended in another state."}, "notes": ["The moments are spins alone, and a site's is that within a sphere whose radius is about 0.4 of its atom's shortest bond.", "Moments that are too large can reverse the polarisation's sign, as they do in iron.", "r²SCAN puts the magnetic metals Cr, Fe and Co too low in energy beside many of their compounds, so one that has been made can seem unstable, most of all where that element is among its competing phases.", "In our tests r²SCAN made most magnetic metals' net moments too large, a few by over half. A weak moment can be several times too large, and even a large one may not be real."], "caution": "Some of these results are doubtful; see the notes after them.", "structure": {"cell": {"a": 3.133, "c": 7.755}, "sites": [["Fe", "4e", 0, 0, 0.3303], ["Ge", "2a", 0, 0, 0]], "relaxed_in": "r²SCAN", "starting_structure": "a calculated one from the Alexandria database"}, "values": {"magnetic_order": "ferromagnetic", "kind_of_order_is_decided_in_this_method": true, "net_moment_μB_per_formula_unit": 5.24, "magnetisation_T": 1.6, "site_moments_μB": {"Fe": 2.73, "Ge": -0.05}, "spin_polarisation_at_fermi_level_percent": -50, "list_of_orders": [{"order": "parallel spins", "energy_meV_per_magnetic_atom": 0}, {"order": "spins opposed in 1/4 of the Fe–Fe pairs at 2.55 Å, none at 2.62 Å and half at 3.14 Å", "energy_meV_per_magnetic_atom": 93}, {"order": "spins opposed in none of the Fe–Fe pairs at 2.55 Å, all at 2.62 Å and none at 3.14 Å", "energy_meV_per_magnetic_atom": 95}, {"order": "spins opposed in half of the Fe–Fe pairs at 2.55 Å, none at 2.62 Å and all at 3.14 Å", "energy_meV_per_magnetic_atom": 221}, {"order": "spins opposed in all of the Fe–Fe pairs at 2.55 Å, none at 2.62 Å and none at 3.14 Å", "energy_meV_per_magnetic_atom": 550}]}, "ground_state": {"method": "r²SCAN", "program": "dft", "energy_above_hull_meV_per_atom": 86}, "notes_on_the_results": {"notes": ["By their coarse meshes of k-points, the list's energies can be several meV off.", "The polarisation is averaged over about 0.1 eV, and is negative since it favours the minority spin.", "This is the lowest state found from 11 collinear starts. The list's distances and energies, per Fe, are from rougher runs with fewer k-points, on the structure relaxed from parallel spins. With the two compared states relaxed and with the full k-points, the best other state (spins opposed in none of the pairs at 2.55 Å, all at 2.62 Å and none at 3.14 Å) lies 54 meV per Fe higher. The list leaves out further states, from +260 up.", "The best other state, which lay at +95 meV per Fe in the rougher runs, has relaxed into a structure that differs from the ground state's by a strain of up to 4.3% and shifts of up to 0.04 Å. A start with parallel spins that is relaxed from there reaches no clearly lower form."]}}